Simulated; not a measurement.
{"formula": "Ga2RhC4O4Cl7", "space_group": "P-1", "property": "electric field gradients and quadrupole couplings", "method": {"name": "r²SCAN+rVV10", "program": "dft", "known_error": "In our tests on 74 crystals, 83 quadrupole couplings of various elements lay typically 10% from the measured ones, and within 25% four times in five, though small ones can be far off."}, "notes": ["The gradients are for atoms at rest. Vzz is the tensor's principal value of largest size. A coupling is the size of eQVzz/h, for the isotope's tabulated quadrupole moment Q (Stone, IAEA, INDC(NDS)-0833, 2021). A site's number counts its element's sites in the structure's order.", "The remaining notes are on the crystal's structure and ground state.", "In a crystal of molecules, the gap in r²SCAN+rVV10 was typically 35 to 45% narrower than by G₀W₀ in our tests."], "caution": "Some of these results are doubtful; see the notes after them.", "structure": {"cell": {"a": 9.428, "b": 9.515, "c": 9.977, "alpha": 76.91, "beta": 78.16, "gamma": 65.67}, "sites": [["Ga", "2i", 0.068, 0.7054, 0.5735], ["Ga", "2i", 0.3094, 0.1618, 0.1754], ["Rh", "1a", 0, 0, 0], ["Rh", "1h", 0.5, 0.5, 0.5], ["C", "2i", 0.1475, 0.7828, 0.0204], ["C", "2i", 0.1506, 0.063, 0.8618], ["C", "2i", 0.4652, 0.4712, 0.7023], ["C", "2i", 0.4937, 0.295, 0.5129], ["O", "2i", 0.2307, 0.6566, 0.0346], ["O", "2i", 0.2359, 0.1004, 0.7803], ["O", "2i", 0.4443, 0.4498, 0.8191], ["O", "2i", 0.4894, 0.176, 0.526], ["Cl", "2i", 0.1165, 0.4634, 0.6555], ["Cl", "2i", 0.1288, 0.3172, 0.051], ["Cl", "2i", 0.1417, 0.7474, 0.3535], ["Cl", "2i", 0.1611, 0.8144, 0.6831], ["Cl", "2i", 0.1971, 0.1563, 0.4083], ["Cl", "2i", 0.3955, 0.9216, 0.1472], ["Cl", "2i", 0.4849, 0.2508, 0.1769]], "relaxed_in": "r²SCAN+rVV10", "starting_structure": "a measured one from the Crystallography Open Database"}, "values": {"sites": {"Ga1": {"Vzz_1e21_V_per_m2": 6.98, "asymmetry": 0.28, "isotope": "69Ga", "quadrupole_coupling_size_MHz": 28.9, "highest_NQR_line_MHz": 14.6}, "Ga2": {"Vzz_1e21_V_per_m2": 9.89, "asymmetry": 0.01, "isotope": "69Ga", "quadrupole_coupling_size_MHz": 40.9, "highest_NQR_line_MHz": 20.4}, "Rh1": {"Vzz_1e21_V_per_m2": 4.26, "asymmetry": 0.02}, "Rh2": {"Vzz_1e21_V_per_m2": 4.18, "asymmetry": 0.03}, "C1": {"Vzz_1e21_V_per_m2": -7.23, "asymmetry": 0.06}, "C2": {"Vzz_1e21_V_per_m2": -7.22, "asymmetry": 0.05}, "C3": {"Vzz_1e21_V_per_m2": -7.2, "asymmetry": 0.05}, "C4": {"Vzz_1e21_V_per_m2": -7.22, "asymmetry": 0.06}, "O1": {"Vzz_1e21_V_per_m2": -4.14, "asymmetry": 0.19, "isotope": "17O", "quadrupole_coupling_size_MHz": 2.56, "highest_NQR_line_MHz": 0.762}, "O2": {"Vzz_1e21_V_per_m2": -3.98, "asymmetry": 0.2, "isotope": "17O", "quadrupole_coupling_size_MHz": 2.46, "highest_NQR_line_MHz": 0.733}, "O3": {"Vzz_1e21_V_per_m2": -4.17, "asymmetry": 0.15, "isotope": "17O", "quadrupole_coupling_size_MHz": 2.58, "highest_NQR_line_MHz": 0.771}, "O4": {"Vzz_1e21_V_per_m2": -4.0, "asymmetry": 0.17, "isotope": "17O", "quadrupole_coupling_size_MHz": 2.47, "highest_NQR_line_MHz": 0.738}, "Cl1": {"Vzz_1e21_V_per_m2": 18.9, "asymmetry": 0.14, "Vzz_axis": "towards a neighbouring Ga", "isotope": "35Cl", "quadrupole_coupling_size_MHz": 37.3, "highest_NQR_line_MHz": 18.7}, "Cl2": {"Vzz_1e21_V_per_m2": 18.7, "asymmetry": 0.01, "Vzz_axis": "towards a neighbouring Ga", "isotope": "35Cl", "quadrupole_coupling_size_MHz": 37.0, "highest_NQR_line_MHz": 18.5}, "Cl3": {"Vzz_1e21_V_per_m2": 18.1, "asymmetry": 0.22, "Vzz_axis": "towards a neighbouring Ga", "isotope": "35Cl", "quadrupole_coupling_size_MHz": 35.7, "highest_NQR_line_MHz": 18.0}, "Cl4": {"Vzz_1e21_V_per_m2": 17.8, "asymmetry": 0.13, "Vzz_axis": "towards a neighbouring Ga", "isotope": "35Cl", "quadrupole_coupling_size_MHz": 35.2, "highest_NQR_line_MHz": 17.7}, "Cl5": {"Vzz_1e21_V_per_m2": -14.4, "asymmetry": 0.87, "Vzz_axis": "at 89° to its shortest bond (to Ga)", "isotope": "35Cl", "quadrupole_coupling_size_MHz": 28.4, "highest_NQR_line_MHz": 15.9}, "Cl6": {"Vzz_1e21_V_per_m2": 18.8, "asymmetry": 0.08, "Vzz_axis": "towards a neighbouring Ga", "isotope": "35Cl", "quadrupole_coupling_size_MHz": 37.2, "highest_NQR_line_MHz": 18.6}, "Cl7": {"Vzz_1e21_V_per_m2": 18.9, "asymmetry": 0.07, "Vzz_axis": "towards a neighbouring Ga", "isotope": "35Cl", "quadrupole_coupling_size_MHz": 37.3, "highest_NQR_line_MHz": 18.7}}}, "ground_state": {"method": "r²SCAN+rVV10", "program": "dft", "energy_above_hull_meV_per_atom": 156, "magnetic_order": "none"}, "notes_on_the_results": {"notes": ["By Löwdin's projections, Cl1's p orbital along the axis of Vzz holds 1.61 electrons, and the two across it 1.91 each on average; Cl6's p orbital along the axis of Vzz holds 1.61 electrons, and the two across it 1.91 each on average; Cl7's p orbital along the axis of Vzz holds 1.62 electrons, and the two across it 1.92 each on average. These counts move charge from anions to cations, so they compare only between sites with like neighbours, and to about 0.03 electron. In our tests such counts followed large changes of a gradient, but not always those of about 10%.", "Where the asymmetry is near 1, Vzz's sign and axis say little."]}, "run_times": {"this_property": ["r²SCAN+rVV10 single point with electric field gradients (36 atoms, 60 k-points): 59 s on 16 vCPUs (Intel Xeon).", "r²SCAN+rVV10 single point (36 atoms, 60 k-points): 92 s on 16 vCPUs (Intel Xeon).", "Together these used 40 vCPU-minutes."]}}